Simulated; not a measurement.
{"formula": "KTlO", "space_group": "C2/m", "property": "lattice thermal conductivity", "of": {"temperature_K": 600}, "method": {"name": "the phonons' Boltzmann equation with three-phonon, four-phonon and isotope scattering, and wave-like tunnelling between branches, on forces from r²SCAN+rVV10", "program": "The DFT code, phono3py 4.13 and FourPhonon 1.3, with our own scripts for the force constants", "known_error": "In our tests near 300 K, some in PBEsol, crystals that were too anharmonic for this method or had imaginary modes came out at 0.3 to 4 times the measured value."}, "notes": ["Wavevectors q are in the reciprocal axes of the conventional cell.", "The vibrations are calculated without spin–orbit coupling, which can shift them with such heavy atoms.", "The remaining notes are on the crystal's structure and ground state.", "The gap in r²SCAN+rVV10 is typically 20 to 30% too narrow, by our tests."], "caution": "Some of these results are doubtful; see the notes after them.", "structure": {"cell": {"a": 12.804, "b": 3.588, "c": 6.196, "beta": 106.74}, "sites": [["K", "4i", 0.1286, 0, 0.3478], ["Tl", "4i", 0.3639, 0, 0.1524], ["O", "4i", 0.2502, 0, 0.7831]], "relaxed_in": "r²SCAN+rVV10", "starting_structure": "a measured one from the Crystallography Open Database"}, "values": {"conductivity_W_per_m_K": null}, "ground_state": {"method": "r²SCAN+rVV10", "program": "dft", "energy_above_hull_meV_per_atom": 0, "magnetic_order": "none"}, "notes_on_the_results": {"notes": ["The conductivity isn't settled, since in displacements as large as thermal motion's at 600 K the cubic forces are 37.2% of the harmonic ones, and we trust force constants of the lattice at rest only up to 30%. The fitted force constants give no imaginary phonon.", "Its phonons' widths are on average 11.7% of their frequencies, where we trust this perturbation theory only up to 8%. The solution itself came to 1.19 W/(m K), as a mean over directions. That and the figures below may be far off, and count as no values. In our tests, crystals that were too anharmonic mostly came out at 0.4 to 0.9 times their measured conductivities, but CuI at 4 times. The force constants were fitted to the forces in 244 randomly displaced supercells, with Born charges found by perturbation theory with r²SCAN.", "By direction, the solution came to 0.77 W/(m K) along a, 1.75 along b and 1.05 along c, and its principal values are 0.76, 1.06 and 1.75. The lowest lies 3° from the normal to b and c.", "The heat capacity is 1.79 MJ/(m³ K). In displacements as large as classical thermal motion's, the cubic forces are 37% of the harmonic ones. The strongest bonds set that figure, which says little of a loosely held atom. Over all the modes, most of which carry little heat, the phonons' widths are on average 11.7% of their frequencies. Four-phonon collisions make 12% of the scattering of those that carry the heat.", "Half of the heat is carried by phonons below 31 cm⁻¹, and nine tenths below 108, in a spectrum that reaches 452 and whose widest gap runs from 170 to 233. Half is carried by free paths of over 13 nm, in modes that hold 1.3% of the heat capacity. Half is carried by phonons that are faster than 1.5 km/s, and half by those that live longer than 7.9 ps. These medians follow whichever modes still carry the heat, so more scattering can raise them. Those figures are of the mean over directions. In the worst one, half of the heat is carried by modes that hold 0.25% of the heat capacity, and the carriers' velocities have a median component that way of 1.1 km/s, and their lifetimes a median of 18 ps. In the best, those are 2.4%, 1.2 km/s and 4.3 ps.", "By frequency, in steps of 20 cm⁻¹ from zero, the shares of the heat are 29, 36, 17, 5, 2, 3, 3 and 1%, with 4% above 160. By branch, counted from the lowest at each wavevector, the first 6 carry 26, 28, 27, 3, 4 and 1%, and the other 12 together 11%.", "These are the 8 modes with the largest shares of the heat on this mesh of 2,090 wavevectors, each with its number of equivalent wavevectors, its frequency, speed and lifetime, and their joint share: branch 3 at q = (0, 1/19, 0), ×2, 15 cm⁻¹, 3.0 km/s, 54 ps, 2.6%; branch 3 at q = (1/5, 0, −1/11), ×2, 16 cm⁻¹, 2.6 km/s, 62 ps, 2.3%; branch 3 at q = (0, 0, 1/11), ×2, 15 cm⁻¹, 3.0 km/s, 37 ps, 1.7%; branch 3 at q = (1/5, 0, 0), ×2, 14 cm⁻¹, 2.6 km/s, 39 ps, 1.4%; branch 1 at q = (0, 0, 1/11), ×2, 7 cm⁻¹, 1.5 km/s, 110 ps, 1.3%; branch 3 at q = (0, 1/19, 1/11), ×4, 21 cm⁻¹, 2.9 km/s, 17 ps, 1.2%; branch 2 at q = (1/5, 0, −1/11), ×2, 11 cm⁻¹, 1.8 km/s, 71 ps, 1.2%; branch 3 at q = (1/5, 1/19, 0), ×4, 19 cm⁻¹, 2.5 km/s, 18 ps, 1.1%. The modes nearest Γ also stand for the longer waves that the mesh misses, so their shares, and those of the lowest frequencies, depend on the mesh.", "It would be 13% higher without four-phonon scattering, the same with one isotope of each element, and 2% lower by relaxation times, which treat every collision as resisting the flow. Tunnelling between modes gives 14% of it, or 0.16 W/(m K), which is left out of the shares of the heat above. Our own correction for the longest sound waves, which phono3py's mesh samples poorly, gives 9% of the conductivity. In grains of 100 nm, whose walls scatter every phonon, it is 0.98 W/(m K), or 82% as much. That includes 0.16 W/(m K) of tunnelling, which was calculated again with the walls' scattering added to the modes' widths. Of the heat in those grains, tunnelling aside, half is carried below 36 cm⁻¹ and nine tenths below 121, and the lowest three branches carry 77%. With tunnelling, the conductivity within such a grain is 0.57 W/(m K) along a, 1.54 along b and 0.83 along c. Tunnelling isn't calculated again for the mean values without four-phonon scattering and with one isotope of each element, but is held at 0.16 W/(m K).", "By the fitted force constants, the lowest optical mode at Γ is 55 cm⁻¹, with 94% of its kinetic energy on Tl; and the lowest mode of the waves that double the cell, at the zone-boundary point q = (1, 0, 0), is 25 cm⁻¹, moving the atoms mostly along b, with 84% of its kinetic energy on Tl and 10% on K. Under 40 cm⁻¹ the fit can be off by tens of cm⁻¹, and can hide a weak instability. A mode can be low because its atoms are heavy, so these shares needn't show which atom is held most loosely.", "At 600 K its phonons are strongly damped. Heat then also shifts their frequencies, which is left out, and can change the value by a third or more.", "A separate calculation of its harmonic spectrum, by frozen waves, found no imaginary mode at its own wavevectors."]}, "run_times": {"this_property": ["Drawing of randomly displaced supercells: 1 s on 4 vCPUs (Intel Xeon).", "r²SCAN+rVV10 single point, 140 runs: from 7 s (30 atoms, 12 k-points) to 18 s (30 atoms, 32 k-points) on 16 vCPUs (AMD EPYC), summing to 23 min.", "r²SCAN+rVV10 single point, 108 runs: from 10 s (18 atoms, 12 k-points) to 21 s (24 atoms, 12 k-points) on 4 vCPUs (AMD EPYC), summing to 26 min.", "r²SCAN DFPT permittivity and Born charges with their ground state (6 atoms, 135 k-points, further k-points of its own for the field's response): 10 s on 16 vCPUs (AMD EPYC).", "phono3py and FourPhonon, phonon Boltzmann transport with three-phonon scattering and randomly sampled four-phonon processes, after a fit of force constants to given forces (6 atoms, 2,090 three-phonon q-points): 6.4 min on 16 vCPUs (AMD EPYC).", "Together these used 9.5 vCPU-hours."]}}